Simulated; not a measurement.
{"material": "amorphous As₃₄Ge₃₀Te₃₆", "family": "selector and phase-change alloys", "design": {"base": "Ge", "second": "Te", "second_percent": 36, "third": "As", "third_percent": 34, "fourth": null, "fourth_percent": 0}, "nominal_atomic_percent": {"As": 34.0, "Ge": 30.0, "Te": 36.0}, "method": "One cell of this glass, which learned potentials quenched from the melt and DFT then relaxed. One cell's values scatter about the glass's. The melts were cooled under a load, which was chosen to bring six trial glasses near their measured densities. So fast a quench leaves more disorder than a real glass has, and the composition may really crystallise or unmix. VASP then calculated the cells in r²SCAN+rVV10 at one k-point, without spin. A cell counts as relaxed if no force is over 0.15 eV/Å. A learned potential proposes how the ions follow a strain or a field, and directions in which it slides are pinned. That can leave one cell's modulus a fifth too high. The moduli are Voigt's averages, an upper bound. Neighbours are counted within 0.4 Å of the sum of their covalent radii but not across four-membered rings, and their means are over the atoms. The mean bond length averages each kind of bond's median. The formation energy is from the elements' crystals and molecules, whose runs had their own cutoff and k-meshes, with no correction. The electrons' responses are plain r²SCAN's. The spectrum is of independent electrons on a finer mesh, with the empty bands raised by HSE06's shift. Tauc's line is fitted where α is 100,000 to 400,000 per cm. The index is at 1550 nm, from that spectrum alone. The index leaves out the defects' absorption, below the Tauc gap or under 0.25 eV in r²SCAN. A nearly gapless cell's index can be a fifth from the others'.", "check_against_measurements": {"summary": "Against measurements on chalcogenide films and glasses, this method's mean error, and its root-mean-square error in a change, were: density 3% low and 4% (32 cases, and 1 with no value); Young's modulus 14% low and 20% (32 cases); index 7% high and 11% (18 cases); dielectric constant κ 4% high and 24% (8 cases, and 2 with no value); Tauc gap 22% low and 29% (27 cases). Over amorphous materials of all sorts, they were 1% high and 2% for 50 bond lengths, and 1% high and 13% for 53 coordination numbers. Between like materials the Tauc gap did no better than predicting no change. There were too few cases to judge dielectric constant κ. No formation energy or thermal conductivity was compared.", "properties": {"density": {"bar": "met", "least_change_taken_as_resolved": "10%"}, "Young's modulus": {"bar": "missed, with an error in a change of 20%, against a bar of 13% and 44% for predicting no change", "least_change_taken_as_resolved": "22%"}, "refractive index": {"bar": "missed, with an error in a change of 11%, against a bar of 3.5% and 22% for predicting no change", "least_change_taken_as_resolved": "13%"}, "mean bond length": {"bar": "missed, with an error in a change of 2.7% among films, against a bar of 2% and 22% for predicting no change", "least_change_taken_as_resolved": "4%"}, "mean coordination number": {"bar": "missed, with an error in a change of 13% (15% among films), against a bar of 10% and 69% for predicting no change", "least_change_taken_as_resolved": "17%"}}, "failed": {"Tauc gap, between like materials": "an error in a change of 29%, against a bar of 9% and 24% for predicting no change"}}, "atoms_in_the_cell": {"As": 34, "Ge": 30, "Te": 36}, "density_g_per_cm3": 5.153, "youngs_modulus_gpa": 26.245, "mean_coordination": 2.92, "mean_bond_length_angstrom": 2.574, "formation_energy_ev_per_atom": 0.078, "bulk_modulus_gpa": 19.388, "shear_modulus_gpa": 10.297, "failures": [], "structure_from_the_learned_potential": {"cubic_cell_side_angstrom": 14.485, "positions_angstrom": {"As": [[1.382, 1.777, 8.633], [10.598, 3.644, 13.764], [1.485, 8.388, 0.248], [9.775, 7.887, 7.858], [11.594, 6.541, 8.988], [0.989, 6.506, 1.812], [12.192, 11.756, 2.916], [7.712, 4.973, 1.935], [12.232, 8.166, 2.222], [6.439, 7.671, 12.288], [3.442, 6.805, 10.113], [0.821, 8.074, 7.082], [5.46, 6.765, 0.948], [0.143, 2.275, 12.769], [8.649, 9.701, 9.148], [3.656, 7.678, 4.617], [4.88, 1.302, 7.21], [8.874, 9.702, 3.018], [8.495, 4.843, 13.012], [1.219, 9.86, 3.842], [9.068, 1.92, 0.233], [0.998, 10.464, 1.479], [11.133, 4.978, 1.328], [3.51, 3.024, 8.353], [4.716, 9.464, 12.518], [2.428, 1.41, 12.319], [2.721, 8.956, 11.118], [3.354, 13.811, 6.803], [2.712, 4.597, 6.638], [2.529, 5.762, 3.557], [13.034, 10.264, 1.109], [6.088, 4.171, 3.598], [7.132, 3.449, 0.055], [1.131, 0.332, 6.63]], "Ge": [[5.547, 8.053, 3.045], [2.277, 0.298, 3.06], [8.333, 9.13, 11.587], [4.287, 4.977, 2.124], [9.635, 3.826, 2.856], [12.103, 7.552, 11.247], [8.271, 12.787, 7.574], [8.372, 11.884, 4.063], [10.565, 2.475, 10.985], [9.488, 1.302, 2.83], [9.913, 1.273, 5.573], [6.002, 6.992, 9.975], [9.878, 11.694, 0.475], [4.111, 1.153, 1.704], [1.713, 12.453, 10.113], [1.766, 6.129, 8.316], [12.869, 12.982, 11.376], [12.758, 3.417, 4.95], [2.619, 0.272, 10.141], [8.389, 13.354, 11.355], [13.165, 8.351, 8.272], [9.595, 0.736, 12.586], [11.173, 9.692, 3.833], [3.937, 8.606, 0.242], [2.209, 13.93, 13.767], [5.041, 0.568, 9.595], [10.387, 0.9, 9.056], [8.133, 3.421, 10.961], [14.283, 7.885, 3.434], [0.537, 4.57, 11.819]], "Te": [[3.554, 12.926, 4.35], [13.297, 3.748, 2.077], [5.012, 10.338, 1.938], [6.243, 12.723, 9.864], [13.836, 6.438, 5.573], [12.131, 1.21, 7.143], [13.31, 6.074, 13.072], [13.258, 1.189, 10.827], [8.15, 1.124, 7.684], [0.487, 14.27, 1.234], [6.317, 8.916, 8.255], [14.09, 11.681, 4.765], [10.287, 8.193, 13.004], [7.645, 5.213, 9.052], [3.16, 3.291, 0.523], [14.082, 12.581, 8.682], [14.229, 4.851, 9.363], [3.242, 10.59, 9.102], [1.561, 2.178, 4.675], [7.71, 7.889, 4.491], [7.857, 11.362, 13.049], [5.868, 2.14, 11.525], [4.668, 13.678, 0.098], [6.126, 1.579, 3.29], [4.818, 6.204, 6.49], [11.356, 13.77, 13.89], [13.335, 9.739, 10.49], [10.324, 13.001, 5.447], [1.281, 11.769, 12.628], [7.979, 13.154, 1.809], [11.44, 9.683, 6.684], [10.522, 12.778, 9.807], [6.465, 11.815, 5.795], [12.221, 1.3, 3.109], [3.079, 5.266, 12.214], [10.305, 4.579, 5.23]]}}, "structure_relaxed_by_dft": {"cubic_cell_side_angstrom": 14.428, "positions_angstrom": {"As": [[1.47, 1.852, 8.599], [10.707, 3.54, 13.856], [1.475, 8.47, 0.167], [9.686, 7.924, 7.812], [11.482, 6.549, 8.995], [1.005, 6.56, 1.707], [12.07, 11.843, 2.802], [7.737, 5.066, 1.99], [12.173, 8.375, 1.803], [6.407, 7.471, 12.223], [3.415, 6.708, 9.959], [0.68, 8.098, 7.015], [5.465, 6.811, 0.994], [0.065, 2.152, 12.643], [8.552, 9.689, 9.166], [3.554, 7.758, 4.656], [4.974, 1.379, 7.2], [8.659, 9.701, 2.742], [8.699, 4.855, 12.949], [1.114, 9.85, 3.787], [8.96, 1.924, 0.247], [1.074, 10.562, 1.446], [11.106, 5.008, 1.441], [3.58, 3.11, 8.275], [4.798, 9.373, 12.396], [2.386, 1.463, 12.333], [2.808, 8.887, 10.979], [3.469, 13.803, 6.821], [2.734, 4.572, 6.484], [2.449, 5.844, 3.557], [13.068, 10.512, 0.948], [6.082, 4.242, 3.625], [7.161, 3.618, 0.029], [1.222, 0.301, 6.651]], "Ge": [[5.465, 8.112, 3.092], [2.234, 0.241, 3.023], [8.267, 9.063, 11.596], [4.253, 5.034, 2.16], [9.607, 3.811, 2.965], [12.02, 7.411, 11.316], [8.238, 12.508, 7.613], [8.172, 11.763, 3.992], [10.698, 2.452, 10.902], [9.437, 1.278, 2.777], [9.796, 1.066, 5.551], [6.006, 6.86, 9.907], [9.809, 11.703, 0.576], [4.103, 1.177, 1.72], [1.762, 12.431, 10.029], [1.664, 6.098, 8.148], [12.847, 12.713, 11.412], [12.636, 3.314, 5.162], [2.674, 0.343, 10.152], [8.352, 13.252, 11.396], [13.061, 8.394, 8.376], [9.55, 0.776, 12.527], [11.006, 9.681, 3.607], [3.924, 8.605, 0.192], [2.202, 13.882, 13.698], [5.1, 0.64, 9.619], [10.477, 0.774, 9.052], [8.271, 3.401, 10.905], [14.091, 7.925, 3.237], [0.444, 4.443, 11.688]], "Te": [[3.59, 12.862, 4.362], [13.317, 3.881, 2.193], [4.944, 10.372, 1.886], [6.182, 12.672, 9.958], [13.707, 6.535, 5.45], [12.136, 0.98, 6.99], [13.121, 5.799, 13.071], [13.465, 0.845, 10.576], [8.176, 0.931, 7.791], [0.433, 14.187, 1.168], [6.242, 8.856, 8.246], [13.93, 11.687, 4.699], [10.338, 8.402, 13.046], [7.684, 5.101, 8.969], [3.115, 3.32, 0.59], [13.979, 12.344, 8.716], [14.045, 4.806, 9.239], [3.287, 10.561, 8.97], [1.489, 2.098, 4.668], [7.704, 7.945, 4.429], [7.787, 11.298, 13.106], [5.979, 2.225, 11.543], [4.676, 13.671, 0.054], [6.032, 1.637, 3.41], [4.811, 6.199, 6.403], [11.292, 13.757, 13.829], [13.521, 9.448, 10.731], [10.17, 12.74, 5.419], [1.407, 11.688, 12.532], [7.853, 13.197, 1.807], [11.405, 9.611, 6.716], [10.456, 12.576, 9.855], [6.344, 11.64, 5.836], [12.139, 1.392, 3.109], [2.949, 5.251, 12.122], [10.176, 4.485, 5.401]]}}, "run_times": ["melt and quench on a learned NEP in LAMMPS, and an anneal on PET-MAD-S 1.6, 6 runs (100 atoms): 969 to 1,066 s each on 4 vCPUs (AMD EPYC, Intel Xeon).", "r²SCAN+rVV10 relaxation in VASP, 6 runs (100 atoms): 613 to 1,488 s each on 16 vCPUs (AMD EPYC, Intel Xeon).", "r²SCAN response to a field in VASP, 3 runs (100 atoms): 1,745 to 3,658 s each on 16 vCPUs (AMD EPYC, Intel Xeon).", "r²SCAN+rVV10 force constants in VASP, 3 runs (100 atoms): 406 to 836 s each on 16 vCPUs (AMD EPYC, Intel Xeon).", "r²SCAN+rVV10 elastic constants in VASP, 6 runs (100 atoms): 628 to 1,532 s each on 16 vCPUs (AMD EPYC, Intel Xeon).", "HSE06 levels in VASP, 4 runs (100 atoms): 212 to 223 s each on 16 vCPUs (AMD EPYC, Intel Xeon).", "r²SCAN optical spectrum in VASP, 4 runs (100 atoms): 457 to 715 s each on 16 vCPUs (AMD EPYC).", "r²SCAN response to a field in VASP, with no result: 148 s on 16 vCPUs (AMD EPYC)."]}